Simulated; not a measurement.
{"formula": "Ag5Al2", "space_group": "C2/c", "property": "Bader charges", "method": {"name": "r²SCAN, with Bader's analysis of the density", "program": "our DFT code", "known_error": "In our tests on over 100 crystals, our DFT code's and VASP's mean charges of an element differed by 0.01 e in the median, and by about 0.3 e at most, in perchlorates, where our DFT code's match a calculation with all the electrons."}, "notes": ["Sites are numbered by element in the order of the structure's list, and are given only where an element's atoms differ by 0.05 e or more.", "A Bader charge is not an oxidation state: in a salt it's usually smaller, and in an alloy it also counts how the atoms share the space.", "Our own script averages the atoms' charges, and gives any maximum of the density on a bond between two like atoms of a non-metal or metalloid to those atoms.", "Electrons between the atoms, as in an electride, count as an atom's unless the density has a maximum there."], "structure": {"cell": {"a": 12.756, "b": 4.936, "c": 7.411, "beta": 94.87}, "sites": [["Ag", "4e", 0, 0.1834, 0.25], ["Ag", "8f", 0.135, 0.1782, 0.9606], ["Ag", "8f", 0.2164, 0.3309, 0.3219], ["Al", "8f", 0.075, 0.3269, 0.6062]], "relaxed_in": "r²SCAN", "starting_structure": "a calculated one from the Alexandria database"}, "values": {"mean_charges_e": {"Ag": -0.39, "Al": 0.97}, "charges_of_unlike_sites_e": {"Ag1": -0.52, "Ag2": -0.45, "Ag3": -0.26}, "mean_basin_volumes_Å3": {"Ag": 18.5, "Al": 11.9}}, "ground_state": {"method": "r²SCAN", "program": "our DFT code", "energy_above_hull_meV_per_atom": 19, "magnetic_order": "none"}, "run_times": {"this_property": ["Our DFT code, r²SCAN single point with Bader charges (14 atoms, 400 k-points): 20 s on 16 vCPUs (AMD EPYC)."]}}